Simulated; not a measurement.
{"formula": "Ca3Rh2Si4", "space_group": "C2/m", "property": "relaxed structure and formation energy", "method": {"name": "r²SCAN", "program": "dft", "known_error": "On alloys and other crystals with few anions or none in our tests, it missed measured formation enthalpies by 0.05 eV per atom and volumes by 1.5% on average. Its competing phases and elements may have used any of our builds. Put on one zero, their energies agreed within 0.13 meV per atom in nine of ten, but about one magnetic run in fifty ended in another state."}, "notes": ["A learned potential took the relaxation's first steps, and DFT finished it. No distortion of lower symmetry was looked for, except any that an order of spins or orbitals brings, so the crystal may be unstable against one.", "The hull is built from a list of measured and predicted phases of these elements, in the same method. Most of those were relaxed by a learned potential and then loosely by DFT, which in a few left the potential's cell as it was.", "In our tests the cohesive energies of 22 transition metals missed by 0.4 eV per atom on average, and a compound carries its elements' errors in proportion.", "The states at the Fermi level are averaged over about 0.1 eV.", "A label such as Ca1 counts that element's sites, in the structure's order.", "The formation energy is relative to fcc Ca, fcc Rh and diamond Si.", "Our list of phases has no other structure of this formula, so none was compared."], "structure": {"cell": {"a": 11.163, "b": 4.081, "c": 8.089, "beta": 107.06}, "sites": [["Ca", "2a", 0, 0, 0], ["Ca", "4i", 0.393, 0, 0.3083], ["Rh", "4i", 0.3057, 0, 0.6406], ["Si", "4i", 0.1113, 0, 0.4087], ["Si", "4i", 0.2708, 0, 0.9211]], "relaxed_in": "r²SCAN", "before_relaxation": {"source": "a calculated one from the Alexandria database", "space_group": "C2/m", "cell": {"a": 11.05, "b": 4.131, "c": 8.11, "beta": 106.69}, "sites": [["Ca", "2a", 0, 0, 0], ["Ca", "4i", 0.3917, 0, 0.306], ["Rh", "4i", 0.3079, 0, 0.6408], ["Si", "4i", 0.1081, 0, 0.4119], ["Si", "4i", 0.2705, 0, 0.9215]]}}, "values": {"formation_energy_eV_per_atom": -0.764, "energy_above_hull_meV_per_atom": 88, "cohesive_energy_eV_per_atom": 4.74, "band_gap_eV": 0.0, "states_at_fermi_level_per_eV_per_atom": 0.4, "unenhanced_sommerfeld_coefficient_mJ_per_K2_per_mol_of_atoms": 0.94, "density_g_per_cm3": 4.13, "volume_Å3_per_atom": 19.57, "magnetic_order": "none", "dimensions_of_bonding": 3, "is_polar": false, "nearest_neighbours_Å": {"Rh–Si": 2.32, "Ca–Si": 2.99}, "neighbours": {"Ca1": "8 Si (2 at 3.17, 4 at 3.19 and 2 at 3.27 Å), 4 Ca at 3.68 Å and 4 Rh at 3.69 Å", "Ca2": "7 Si at 2.99 to 3.10 Å, 4 Rh (1 at 3.12, 2 at 3.13 and 1 at 3.27 Å) and 3 Ca (1 at 3.31 and 2 at 3.68 Å) [1 more Si at 3.47 Å]", "Rh": "4 Si (2 at 2.32, 1 at 2.41 and 1 at 2.42 Å), 2 Rh at 3.04 Å and 4 Ca (1 at 3.12, 2 at 3.13 and 1 at 3.27 Å)", "Si1": "3 Rh (2 at 2.32 and 1 at 2.42 Å) and 5 Ca (2 at 3.08, 2 at 3.10 and 1 at 3.17 Å) [1 more Ca at 3.47 Å]", "Si2": "1 Rh at 2.41 Å, 2 Si at 2.52 Å and 6 Ca at 2.99 to 3.27 Å"}, "lowest_mixture_of_other_formulas": [{"formula": "CaRh2Si2", "space_group": "I4/mmm", "share_of_atoms": 0.556, "formation_energy_eV_per_atom": -1.046, "structure_is_from": "the Materials Project"}, {"formula": "CaSi", "space_group": "Cmcm", "share_of_atoms": 0.444, "formation_energy_eV_per_atom": -0.609, "structure_is_from": "the Materials Project"}], "energy_above_that_mixture_meV_per_atom": 88}, "notes_on_the_results": {"notes": ["No lower state came from starting with parallel or opposed spins."]}, "run_times": {"relaxation_and_ground_state": ["The learned potential PET-MAD, first guess at the structure, which DFT may not use (9 atoms): 13 s on 4 vCPUs (Intel Xeon).", "r²SCAN single point, 4 runs (9 atoms): from 9 s (200 k-points, light settings) to 19 s (60 k-points, spin-polarised) on 4 vCPUs, summing to 59 s.", "r²SCAN single point, 8 runs: from 6 s (9 atoms, 200 k-points, spin-polarised, light settings) to 21 s (18 atoms, 120 k-points, spin-polarised, light settings) on 16 vCPUs, summing to 91 s.", "r²SCAN relaxation (9 atoms, 240 k-points, 6 steps): 12 s on 16 vCPUs (AMD EPYC).", "r²SCAN single point with band energies (9 atoms, 240 k-points, bands at 369 k-points): 8 s on 16 vCPUs (AMD EPYC).", "Together these used 34 vCPU-minutes."]}}